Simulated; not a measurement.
{"formula": "Tl3SbS3", "space_group": "R3m", "property": "point defect", "of": {"defect": "S vacancy"}, "method": {"name": "r²SCAN+rVV10 supercell at one k-point, searched from several starting structures in PBEsol, corrected for its size, and set against HSE06's band edges", "program": "VASP 6.6.1, with our DFT code for the band edges and the permittivity, and pydefect 0.10.1 for the correction", "known_error": "Seven anion vacancies' levels were 0.6 eV from measured ones on average; formation energies were 0.5 eV off for Schottky and Frenkel pairs, nearly all in halides, and a like calculation of neutral oxygen vacancies was 0.8 eV off."}, "notes": ["Charges from +4 to 0 were calculated, in a supercell of 56 atoms whose images lie 12.1 Å apart. There, at one mean-value k-point, away from Γ, VASP relaxed eight defect structures with PBEsol, and then, with r²SCAN+rVV10, the best at each charge that the defect held. A relaxation stops, often at its first step in the second functional, once it is predicted to gain under 4 meV more in the first or 8 meV in the second, and that gain is counted. One that runs out of steps may have up to 50 meV left. The size correction (after Kumagai and Oba) uses a static permittivity of 18 to 24 by axis.", "The remaining notes are on the crystal's structure and ground state.", "The gap in r²SCAN+rVV10 is typically 20 to 30% too narrow, by our tests.", "With spin–orbit coupling a gap in r²SCAN+rVV10 is usually too narrow, so it needn't be nearer the real one than the gap without."], "caution": "Some of these results are doubtful; see the notes after them.", "values": {"host_band_gap_eV": 1.93, "stable_charges": [2, 1, 0], "further_charges_may_be_stable": true, "transition_levels": [{"charges": "+2/+1", "above_valence_band_eV": 0.73, "below_conduction_band_eV": 1.2}, {"charges": "+1/0", "above_valence_band_eV": 1.01, "below_conduction_band_eV": 0.93}], "formation_energy_with_fermi_level_at_valence_band_top_eV": {"+2": -0.65, "+1": 0.08, "0": 1.09}, "formation_energy_with_fermi_level_in_mid_gap_eV": 1.05, "growth_for_these_energies": {"favours_the_defect": "most", "chemical_potentials_from_elements_at_0_K_eV": {"S": -0.74}, "in_equilibrium_with": ["elemental Sb", "solid Tl₂S from the Materials Project"]}, "opposite_growth": {"chemical_potentials_from_elements_at_0_K_eV": {"S": -0.1}, "in_equilibrium_with": ["solid Tl₃SbS₄ from the Materials Project"], "adds_to_formation_energy_eV": 0.63}, "unpaired_electrons": {"+2": 0, "+1": 1, "0": 0}, "capture_of_a_carrier": {"charge_before": 0, "captures": "hole", "zero_phonon_line_eV": 1.01, "relaxation_energy_eV": 0.34, "mean_phonon_energy_meV": 20, "huang_rhys_factor": 17.1, "classical_barrier_to_nonradiative_capture_eV": 0.33, "emission_peak_if_radiative_eV": 0.67, "emission_width_at_300_K_eV": 0.32}}, "structure": {"cell": {"a": 9.525, "c": 7.39}, "sites": [["Tl", "9b", 0.128, 0.872, 0], ["Sb", "3a", 0, 0, 0.5694], ["S", "9b", 0.13, 0.87, 0.411]], "relaxed_in": "r²SCAN+rVV10", "starting_structure": "a calculated one from the Materials Project"}, "ground_state": {"method": "r²SCAN+rVV10", "program": "our DFT code", "energy_above_hull_meV_per_atom": 0, "magnetic_order": "none"}, "notes_on_the_results": {"notes": ["Aligned by the mean electrostatic potential, HSE06's valence-band top lies 0.17 eV below r²SCAN+rVV10's, and its conduction-band bottom 0.18 eV above r²SCAN+rVV10's, whose gap is 1.58 eV with the supercell's settings. These values leave out spin–orbit coupling, which narrows the ground state's gap by 0.32 eV. Unless it is said below, a deep level stays put while those edges move, so its depth changes by that edge's shift.", "At a charge of +2, its nearest Sb (at first 2.44 Å away) moves about 0.85 Å outwards, and one S and one Sb have formed a bond of 2.62 Å. At a charge of +1, with one unpaired electron and 51% of the atoms' spin on one Sb, its nearest Sb (at first 2.44 Å away) moves about 0.25 Å inwards. At a charge of 0, its nearest Sb (at first 2.44 Å away) moves about 0.3 Å inwards.", "At a charge of 0 the defect can capture a hole from the valence-band top, which frees 1.01 eV. The atoms then move, by 7.2 amu^½ Å in mass-weighted distance, and give 0.34 eV to phonons, so the emission peaks at 0.67 eV. Of that relaxation, 0.11 eV is the correction for the cell's size, mostly for the ions' polarisation beyond it. The motion and its forces are only those within the cell. By the forces that set off that motion, the phonons' mean energy is 20 meV, and so the Huang–Rhys factor is 17. That makes the band 0.19 eV wide at half its height in the cold, and 0.32 eV at 300 K. The two states' parabolas cross 0.33 eV up, which is the classical barrier to capture without light. Any error in HSE06's gap passes into these energies. Stiff modes rule the phonons' mean energy, so the Huang–Rhys factor is a lower bound. In our tests in GaN, this method's emission peaks were 0.15 to 0.9 eV too low.", "No run was made at a negative charge, since the search stops where PBEsol shows no level of the defect's own for more electrons, so such a state isn't ruled out.", "With the Fermi level less than 0.32 eV above the valence-band top its energy is below zero, so it would form until it had pushed the Fermi level back."]}, "run_times": {"this_property": ["Our DFT code, r²SCAN single point, 2 runs (7 atoms): 7 s (54 k-points) and 9 s (6×6×6 k-mesh) on 4 vCPUs (AMD EPYC).", "Our DFT code, r²SCAN single point with band energies, 3 runs (7 atoms, 54 k-points): from 7 s (bands at 12 k-points) to 13 s (bands at 62 k-points) on 4 vCPUs (AMD EPYC), summing to 32 s.", "Our DFT code, HSE06 single point with band energies (7 atoms, 54 k-points, bands at 2 k-points): 30 s on 16 vCPUs (AMD EPYC).", "Our DFT code, r²SCAN single point with band energies (7 atoms, 100 k-points, bands at 4 k-points): 7 s on 4 vCPUs (AMD EPYC).", "Our DFT code, r²SCAN DFPT Γ-point phonons, permittivity and Born charges with their ground state (7 atoms, 100 k-points, further k-points of its own for the field's response): 26 s on 16 vCPUs (AMD EPYC).", "pydefect, finite-size charge corrections, 11 runs: 2 s each on 4 vCPUs, summing to 22 s.", "Its runs, timed or not, include those on the perfect crystal, and any on an element, but not those behind its hull of competing phases."]}}